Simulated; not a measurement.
{"formula": "SrCa2Sc6O12", "space_group": "P-3", "property": "elastic stiffness", "method": {"name": "r²SCAN, from the stresses under strains of about 1% with the atoms relaxed, at 0 K", "program": "dft", "known_error": "In our tests of r²SCAN on semiconductors and insulators without moments, the bulk modulus was typically 6% from the measured one (167 crystals), and the shear modulus 4%, mostly too high (57)."}, "notes": ["The constants are the independent ones, in Voigt's notation, with x along a and y in the plane of a and b.", "The first three moduli are a polycrystal's, as Hill's means of Reuss's and Voigt's bounds, and they give the sound speeds and the Debye temperature. The hydrostatic bulk modulus is a single crystal's, in the limit of zero pressure. The minimum conductivity is Cahill's estimate of what vibrations alone would carry in the same solid fully disordered, at high temperature, and isn't the crystal's.", "An elastically stable crystal can still have unstable vibrations.", "The remaining notes are on the crystal's structure and ground state.", "The gap in r²SCAN is typically 20 to 30% too narrow, by our tests."], "structure": {"cell": {"a": 9.632, "c": 3.164}, "sites": [["Sr", "1a", 0, 0, 0], ["Ca", "2d", "1/3", "2/3", 0.2483], ["Sc", "6g", 0.002, 0.3501, 0.2552], ["O", "6g", 0.1078, 0.8099, 0.2467], ["O", "6g", 0.1275, 0.525, 0.7498]], "relaxed_in": "r²SCAN", "starting_structure": "a calculated one from the Materials Project"}, "values": {"bulk_modulus_GPa": 159, "shear_modulus_GPa": 85.9, "young_modulus_GPa": 218, "poisson_ratio": 0.27, "elastically_stable": true, "elastic_constants_GPa": {"C11": 261, "C12": 104, "C13": 90.7, "C33": 342, "C44": 81.5, "C14": -0.7, "C15": -2.1}, "density_g_per_cm3": 4.11, "hydrostatic_bulk_modulus_GPa": 158, "bulk_modulus_bounds_GPa": [158, 159], "shear_modulus_bounds_GPa": [84.9, 86.8], "universal_anisotropy_index": 0.12, "bulk_over_shear_modulus": 1.85, "young_moduli_along_x_y_z_GPa": [210, 210, 297], "linear_compressibilities_along_x_y_z_per_TPa": [2.32, 2.32, 1.69], "longitudinal_sound_speed_km_per_s": 8.15, "transverse_sound_speed_km_per_s": 4.57, "mean_sound_speed_km_per_s": 5.09, "debye_temperature_K": 659, "minimum_lattice_thermal_conductivity_W_per_m_K": 1.8}, "ground_state": {"method": "r²SCAN", "program": "dft", "energy_above_hull_meV_per_atom": 30, "magnetic_order": "none"}, "run_times": {"this_property": ["r²SCAN relaxation in a fixed cell for the elastic constants, 5 runs (21 atoms, 81 k-points): from 15 s (4 steps) to 30 s (5 steps) on 16 vCPUs (AMD EPYC), summing to 1.9 min."]}}